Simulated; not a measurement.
{"reaction": "[Mn(C₅H₇O₂)(H₂O)₄]⁺ ⇌ [Mn(C₅H₇O₂)(OH)(H₂O)₃] + H⁺", "what": "Loss of a proton from Mn(II) with 1 × acetylacetonate, at a net charge of +1", "ligand": {"name": "acetylacetonate", "as_a_neutral_molecule": "C₅H₈O₂", "SMILES_without_its_movable_protons,_and_with_its_donors_numbered": "CC(=[O:1])[CH-:3]C(C)=[O:2]"}, "about": "An equilibrium in water at 25 °C and infinite dilution, of the sort that decides what wet etches, cleans and polishes dissolve and keep in solution. A complex here has one central atom, and is given in its lowest form found, with whatever number of bound waters that has. Ions and ligands are crossed to fill series, so many of these species would really precipitate, polymerise or react further, or form too slowly to be seen, and none of that is considered.", "series": ["Loss of a proton from M(II) with 1 × acetylacetonate, at a net charge of +1", "Loss of a proton from Mn(II) with 1 × L, at a net charge of +1", "Loss of a proton from Mn(II) with n × acetylacetonate, at a net charge of +2 − n", "Loss of a proton from Mn(II) with 1 × acetylacetonate, at a net charge of q"], "method": {"solvent": "There are two models of the water, both inside a continuum. The fuller one gives each solute 12 explicit outer waters, beyond any that are bound to its centre. The other has no outer waters. The continuum has no hydrogen bonds, and hydrates small or highly charged ions too weakly, so without outer waters a reaction that neutralises charge is often too favourable by many powers of ten.", "structures": "The learned potential OrbMol-v2, with a cheap continuum and corrections from DFT, searched the number of bound waters, the donors, the protons' places, the shape and the conformation. The lowest forms were then relaxed in B3LYP-D4 by PySCF, in C-PCM water with SMD's radii, with def2-SVP on H to F, def2-TZVP on heavier atoms (less the main groups' f functions), and diffuse functions on N, chalcogens and halogens. They were ranked by their free energy in ωB97M-V, the main method, less 8 kJ/mol for each bound water, which is our estimate of its gain from outer waters. The lowest was given outer waters, as were any close second and any likely form with one or two more bound waters, which may last only among outer ones. The lowest of those was then taken, by that method and the potential's vibrations, or by DFT's own where those were in doubt. It's used in every method. The model with no outer waters uses the form from which that cluster was begun, which needn't be its own lowest. Except under its clusters, a species is described below as it is with no outer waters.", "outer_waters": "The learned potential searched about 250 arrangements of the outer waters on that form, and B3LYP-D4 relaxed the whole of the likeliest cluster in which the solute keeps its protons and ligands. Its vibrations are from one-sided differences of DFT's forces, less the potential's estimate of their anharmonic error. A solute X has the chemical potential of X(H₂O)₁₂, less that of (H₂O)₁₂ at a twelfth of the liquid's concentration. One minimum so stands for the liquid's many arrangements. Bound waters may come off as it relaxes, which leaves more than 12 outer ones, and those further ones are subtracted at water's own chemical potential. The solute's conformation isn't searched again among the waters, so it may keep an inner hydrogen bond that they would really open. A free ligand, or an ion with only water's ligands, usually has the mean of two or three independent searches. Any CCSD(T) value with outer waters is ωB97M-V's, plus what CCSD(T) changes in the reaction without them, in which each proton is for this counted as H₃O⁺ less H₂O. There is none if a species has another form among the waters.", "free_energies": "All methods share the terms for nuclear motion: a rigid rotor with B3LYP-D4's unscaled harmonic vibrations, from differences of its forces, with Grimme's free-rotor entropy for modes under about 100 cm⁻¹. Small imaginary wavenumbers, which waters' nearly free turns often give, count as real. The terms include the spin's multiplicity and the symmetry number, which for a complex and its clusters is that of its donors on the nearest ideal polyhedron, halved if it's chiral and its ligand isn't. A linear complex has the whole molecule's, if that is larger. Other forms, conformers and orbital degeneracy aren't counted. Solutes are at 1 mol/L, and water is the pure liquid.", "energies": "Final energies are single points by PySCF, in the def2-TZVPD basis with density fitting, in SMD's continuum of water at 25 °C, with SMD18's radii for Br and I and at least 2 Å for each metal. Elements past Kr have def2's scalar-relativistic core potentials, and there is no other relativity, no spin–orbit coupling and no counterpoise correction. The second continuum is C-PCM, with 1.2 times the van der Waals radii (1.32 Å for H, and at least 2.4 Å for metals) and no surface tensions. The values in a vacuum are on the same structures. There most ions with two or more negative charges don't bind their last electrons, which only the basis holds in. Open shells are unrestricted. Several fillings of the centre's open shell were tried where its levels lie close.", "water": "With outer waters, a water molecule's chemical potential is the step from (H₂O)₁₂ to (H₂O)₁₃, by the means of about 16 searches of each. Without them, it's that of one molecule in the continuum, at 55.34 mol/L.", "protons": "With outer waters, the proton's chemical potential is calculated, as the step from (H₂O)₁₂ to H⁺(H₂O)₁₂. Without them it isn't calculated: its hydration free energy is −1112.5 kJ/mol, which Tissandier and colleagues derived from measurements (as given by Kelly, Cramer and Truhlar, J. Phys. Chem. B 111, 408).", "properties": "Charges, spins and Wiberg's bond orders are of ωB97M-V's orbitals in SMD, in intrinsic atomic orbitals that are built on the free atoms' Hartree–Fock orbitals. The frontier levels are that calculation's too, where the lowest empty one is often a diffuse state, and the dipole is about the centre of mass.", "tests": "Of 464 species that were searched again with twice the starts, 13 came out over 14 kJ/mol lower with outer waters, which is 2.5 powers of ten in a constant, and 13 as much higher. The largest fall was 25 kJ/mol. Of 925 searches of outer waters on ions that had several, 1 ended over 25 kJ/mol above their middle one, or the lower of two. Such a stray is left out, but wouldn't be noticed in a complex with a ligand, which nearly always has only one. In 189 reactions with no outer waters, ωB97M-V/def2-QZVPPD was 2.9 kJ/mol from the main method on average (4.2% of their free energies' mean size). In 189 reactions with no outer waters, ωB97M-V by Psi4 was 0.9 kJ/mol from the main method on average (1.3% of their free energies' mean size).", "runs": "The runs below include those on rival forms, whose warnings needn't apply to the forms that are used."}, "results": [{"model": "with 12 outer waters", "equation": "[Mn(C₅H₇O₂)(H₂O)₄]⁺ ⇌ [Mn(C₅H₇O₂)(OH)(H₂O)₃] + H⁺", "known_error": "Against 183 pKa values of complexes and oxoacids that were measured, or follow from measured constants, ωB97M-V's values with 12 outer waters were 1.6 powers of ten off on average (26% of their mean size), with a mean error of −0.3. The other methods' average misses were: PBE0-D3(BJ) 2.2, r²SCAN-D4 2.6, CCSD(T) 2.1 (on 81). Between like-charged cases that differ only in the ion or the ligand, the 1548 changes were off by 55% of their measured mean size, and 90% of the 1221 of a power of ten or more had the right sign. Within one oxidation state, the 563 changes were off by 80% of their measured mean size, and 85% of the 362 of a power of ten or more had the right sign. The check of ωB97M-V, whose marks were 2 powers of ten, 50% and 85%, was missed. For the 50 with this case's charges, the mean error was −0.1, with a standard deviation of 2.5. For the 6 with this ion, the mean error was −0.4, with a standard deviation of 2.2. Too few have this ligand to give an error for those.", "scatter": "Independent searches of one solute's outer waters scatter by about 6 kJ/mol, which here is a standard deviation of about 1.4 in the value.", "pKa": {"ωB97M-V": 9.8, "PBE0-D3(BJ)": 7.7, "r²SCAN-D4": 7.2}, "agreement": "The 3 methods agree in sign, and span 2.6, or 27% of ωB97M-V's value. They share the structures and the model of the water, whose errors aren't in that spread."}, {"model": "with no outer waters", "equation": "[Mn(C₅H₇O₂)(H₂O)₄]⁺ ⇌ [Mn(C₅H₇O₂)(OH)(H₂O)₂] + H₂O + H⁺", "known_error": "Against 184 pKa values of complexes and oxoacids that were measured, or follow from measured constants, ωB97M-V's values with no outer waters were 3.7 powers of ten off on average (61% of their mean size), with a mean error of −1.6. The other methods' average misses were: PBE0-D3(BJ) 3.7, r²SCAN-D4 3.6, LC-ωPBE-D3(BJ) 3.8, CCSD(T) 4.3 (on 98). Between like-charged cases that differ only in the ion or the ligand, the 1583 changes were off by 91% of their measured mean size, and 87% of the 1256 of a power of ten or more had the right sign. Within one oxidation state, the 564 changes were off by 118% of their measured mean size, and 85% of the 363 of a power of ten or more had the right sign. The check of ωB97M-V, whose marks were 2 powers of ten, 50% and 85%, was missed. For the 50 with this case's charges, the mean error was −2.6, with a standard deviation of 3.1. For the 6 with this ion, the mean error was −0.8, with a standard deviation of 2.0. Too few have this ligand to give an error for those.", "pKa": {"ωB97M-V": 11.0, "PBE0-D3(BJ)": 13.1, "r²SCAN-D4": 12.0, "LC-ωPBE-D3(BJ)": 12.9}, "agreement": "The 4 methods agree in sign, and span 2.1, or 19% of ωB97M-V's value. They share the structures and the model of the water, whose errors aren't in that spread.", "in_another_continuum": {"ωB97M-V in C-PCM": 11.5}}], "free_energy's_parts_kJ_per_mol": {"ωB97M-V energy in a vacuum": 1111.0, "ωB97M-V SMD solvation": 142.2, "the protons' cited hydration": -1112.5, "B3LYP-D4 nuclear motion, with spin and symmetry": -78.0, "total with no outer waters": 62.6, "ωB97M-V change to the model with outer waters": -6.8, "total with 12 outer waters": 55.9}, "species": [{"species": "[Mn(C₅H₇O₂)(H₂O)₄]⁺", "spin": "sextet", "spins_tried": ["sextet"], "ωB97M-V_⟨S²⟩": 8.752, "coordination_number": 6, "shape": "octahedral", "opposite_each_other": ["H₂O and H₂O", "H₂O and carbonyl O of C₅H₇O₂", "H₂O and carbonyl O of C₅H₇O₂"], "bonds_to_the_centre": [{"donor": "carbonyl O of C₅H₇O₂", "B3LYP-D4_lengths_Å": [2.104, 2.107], "ωB97M-V_bond_orders": [0.21, 0.2]}, {"donor": "H₂O", "B3LYP-D4_lengths_Å": [2.237, 2.248, 2.258, 2.267], "ωB97M-V_bond_orders": [0.14, 0.14, 0.14, 0.13]}], "ωB97M-V_charges_e": {"Mn": 1.44, "C₅H₇O₂": -0.75, "H₂O, on average": 0.08}, "ωB97M-V_spin_on_the_centre": 4.79, "most_positive_proton": {"on": "O", "ωB97M-V_charge_e": 0.432, "B3LYP-D4_bond_length_Å": 0.971}, "ωB97M-V_levels_eV": {"highest filled": -8.672, "lowest empty": 0.48}, "ωB97M-V_dipole_D": 8.78, "ωB97M-V_SMD_solvation_energy_kJ_per_mol": -288.0, "B3LYP-D4_zero_point_energy_kJ_per_mol": 540.8, "symmetry_number": 2, "searched": {"relaxations by the learned potential": 220, "constitutions ranked by DFT": 22, "forms that DFT began to relax": 9}, "other_forms": [{"form": "[Mn(C₅H₇O₂)(H₂O)₃]⁺", "spin": "sextet", "shape": "trigonal bipyramidal", "donors": {"carbonyl O of C₅H₇O₂": 2, "H₂O": 3}, "free_energy_above_it_with_no_outer_waters_kJ_per_mol": {"ωB97M-V": 11.9, "PBE0-D3(BJ)": 7.7, "r²SCAN-D4": 11.6, "LC-ωPBE-D3(BJ)": 6.5}}], "B3LYP-D4_harmonic_wavenumbers_cm⁻¹": "13 29 49 53 63 71 86 89 92 94 105 106 113 118 123 137 168 190 192 217 250 267 270 288 313 326 328 358 412 415 459 467 470 486 550 574 664 673 807 949 952 1025 1026 1035 1036 1220 1281 1355 1358 1384 1424 1425 1431 1447 1548 1570 1571 1572 1582 1598 3032 3032 3106 3106 3152 3153 3213 3754 3757 3757 3758 3829 3833 3833 3834", "B3LYP-D4_atoms_Å": "Mn 0.000 0.000 0.000; C 0.477 3.198 3.019; C -0.200 2.317 1.999; O 0.533 1.422 1.455; C -1.566 2.527 1.715; C -2.354 1.800 0.798; C -3.808 2.167 0.633; O -1.934 0.832 0.077; H 0.886 2.567 3.826; H -0.199 3.946 3.451; H 1.332 3.708 2.546; H -2.062 3.330 2.260; H -4.108 3.010 1.269; H -4.431 1.290 0.872; H -4.000 2.420 -0.423; O -0.790 -1.511 -1.466; O 0.685 1.280 -1.742; O -0.318 -1.538 1.622; O 2.046 -0.884 -0.183; H -0.183 -1.800 -2.165; H -1.609 -1.263 -1.925; H 1.390 1.910 -1.522; H -0.019 1.820 -2.137; H -0.807 -1.211 2.395; H -0.777 -2.352 1.358; H 2.446 -0.896 -1.067; H 2.170 -1.781 0.169", "its_clusters_with_outer_waters": [{"hydrogen_bonds_given_to_the_outer_waters": 8, "hydrogen_bonds_taken_from_them": 4, "ωB97M-V_charge_on_them_e": 0.23, "B3LYP-D4_bonds_to_the_centre_Å": {"carbonyl O of C₅H₇O₂": [2.137, 2.139], "H₂O": [2.221, 2.243, 2.256, 2.27]}, "ωB97M-V_chemical_potential_less_that_with_no_outer_waters_kJ_per_mol": -11.0}], "the_first_cluster's_B3LYP-D4_atoms_Å": "Mn 0.000 0.000 0.000; C 0.444 3.581 2.630; C -0.246 2.531 1.797; O 0.508 1.634 1.280; C -1.643 2.602 1.629; C -2.442 1.736 0.858; C -3.931 1.962 0.800; O -1.997 0.744 0.183; H 1.082 3.092 3.382; H -0.264 4.256 3.127; H 1.107 4.173 1.979; H -2.157 3.413 2.143; H -4.247 2.845 1.369; H -4.445 1.071 1.197; H -4.242 2.070 -0.251; O -0.649 -1.637 -1.432; O 0.453 1.207 -1.835; O -0.425 -1.410 1.709; O 2.072 -0.797 0.034; H -0.312 -1.565 -2.360; H -1.628 -1.585 -1.484; H 0.690 2.162 -1.701; H -0.231 1.162 -2.546; H 0.300 -2.076 1.739; H -1.239 -1.945 1.565; H 2.447 -0.808 -0.874; H 2.071 -1.726 0.370; O 1.339 3.707 -1.307; H 1.807 4.123 -2.046; H 2.047 3.369 -0.705; O -3.402 -1.277 -0.907; H -3.279 -1.987 -0.240; H -3.026 -0.466 -0.481; O 1.615 -3.208 1.188; H 1.027 -3.758 0.625; H 2.199 -3.818 1.695; O 0.350 -1.396 -3.986; H -0.120 -0.545 -4.137; H 1.254 -1.143 -3.699; O 2.984 2.451 0.514; H 3.408 1.691 0.086; H 2.149 2.085 0.900; O -3.328 -1.005 -3.668; H -3.440 -1.148 -2.702; H -2.843 -1.805 -3.977; O -0.415 -4.168 -0.427; H -0.439 -3.307 -0.914; H -0.421 -4.862 -1.103; O -2.531 -3.115 1.008; H -3.003 -3.673 1.645; H -1.896 -3.707 0.542; O -1.739 -3.172 -4.481; H -1.776 -3.884 -3.825; H -0.892 -2.710 -4.306; O -1.324 0.807 -3.874; H -1.537 1.470 -4.546; H -2.121 0.213 -3.799; O 3.314 -4.813 2.657; H 2.865 -5.533 3.128; H 3.978 -5.260 2.108; O 2.555 -0.330 -2.654; H 3.323 0.125 -3.031; H 1.894 0.374 -2.441"}, {"species": "[Mn(C₅H₇O₂)(OH)(H₂O)₂]", "spin": "sextet", "spins_tried": ["sextet"], "ωB97M-V_⟨S²⟩": 8.753, "coordination_number": 5, "shape": "distorted trigonal bipyramidal", "opposite_each_other": ["H₂O and carbonyl O of C₅H₇O₂"], "bonds_to_the_centre": [{"donor": "carbonyl O of C₅H₇O₂", "B3LYP-D4_lengths_Å": [2.098, 2.127], "ωB97M-V_bond_orders": [0.21, 0.19]}, {"donor": "OH", "B3LYP-D4_lengths_Å": [2.001], "ωB97M-V_bond_orders": [0.34]}, {"donor": "H₂O", "B3LYP-D4_lengths_Å": [2.231, 2.293], "ωB97M-V_bond_orders": [0.14, 0.12]}], "ωB97M-V_charges_e": {"Mn": 1.42, "C₅H₇O₂": -0.76, "OH": -0.8, "H₂O, on average": 0.07}, "ωB97M-V_spin_on_the_centre": 4.77, "most_positive_proton": {"on": "O", "ωB97M-V_charge_e": 0.432, "B3LYP-D4_bond_length_Å": 0.971}, "ωB97M-V_levels_eV": {"highest filled": -8.344, "lowest empty": 0.665}, "ωB97M-V_dipole_D": 6.13, "ωB97M-V_SMD_solvation_energy_kJ_per_mol": -115.0, "B3LYP-D4_zero_point_energy_kJ_per_mol": 446.3, "symmetry_number": 0.5, "searched": {"relaxations by the learned potential": 220, "constitutions ranked by DFT": 20, "forms that DFT began to relax": 9}, "other_forms": [{"form": "[Mn(C₅H₇O₂)(OH)(H₂O)]", "spin": "sextet", "shape": "tetrahedral", "donors": {"carbonyl O of C₅H₇O₂": 2, "H₂O": 1, "OH": 1}, "free_energy_above_it_with_no_outer_waters_kJ_per_mol": {"ωB97M-V": 8.9, "PBE0-D3(BJ)": 2.6, "r²SCAN-D4": 6.6, "LC-ωPBE-D3(BJ)": 0.8}}], "B3LYP-D4_harmonic_wavenumbers_cm⁻¹": "69i 28 34 64 84 93 98 102 108 112 126 144 164 167 183 203 243 249 274 317 333 412 414 444 452 468 533 548 574 663 673 806 950 952 1025 1026 1034 1036 1217 1282 1355 1359 1385 1424 1424 1432 1446 1547 1572 1578 1598 3031 3031 3105 3106 3152 3152 3212 3755 3758 3821 3833 3834", "B3LYP-D4_atoms_Å": "Mn 0.000 0.000 0.000; C -2.961 2.748 1.865; C -1.691 2.304 1.182; O -1.566 1.049 0.985; C -0.741 3.278 0.808; C 0.487 3.033 0.162; C 1.393 4.196 -0.156; O 0.914 1.878 -0.188; H -3.000 3.833 2.026; H -3.052 2.232 2.835; H -3.827 2.440 1.255; H -0.977 4.315 1.043; H 2.367 4.042 0.338; H 0.974 5.159 0.163; H 1.584 4.222 -1.241; O 0.503 -1.513 1.210; O 1.494 -0.671 -1.605; O -1.495 -0.472 -1.588; H 0.011 -1.561 2.041; H 2.015 -1.453 -1.363; H -2.422 -0.504 -1.303; H -1.358 -1.272 -2.120; H 2.150 0.010 -1.827", "forms_compared_with_outer_waters": {"about": "Each is from its own search, and as DFT left it. Their free energies are by ωB97M-V and the learned potential's vibrations, and are unsure by about 10 kJ/mol. ", "forms": [{"form": "[Mn(C₅H₇O₂)(OH)(H₂O)₃]", "spin": "sextet", "shape": "octahedral", "donors": {"carbonyl O of C₅H₇O₂": 2, "OH": 1, "H₂O": 3}, "free_energy_kJ_per_mol": 0}, {"form": "[Mn(C₅H₇O₂)(OH)(H₂O)₂]", "spin": "sextet", "shape": "trigonal bipyramidal", "donors": {"carbonyl O of C₅H₇O₂": 2, "OH": 1, "H₂O": 2}, "free_energy_kJ_per_mol": 17}]}, "its_clusters_with_outer_waters": [{"its_form_in_this_cluster": {"form": "[Mn(C₅H₇O₂)(OH)(H₂O)₃]", "spin": "sextet", "shape": "octahedral", "donors": {"carbonyl O of C₅H₇O₂": 2, "OH": 1, "H₂O": 3}}, "hydrogen_bonds_given_to_the_outer_waters": 6, "hydrogen_bonds_taken_from_them": 6, "ωB97M-V_charge_on_them_e": -0.11, "B3LYP-D4_bonds_to_the_centre_Å": {"carbonyl O of C₅H₇O₂": [2.16, 2.172], "OH": [2.108], "H₂O": [2.264, 2.287, 2.309]}, "ωB97M-V_chemical_potential_less_that_with_no_outer_waters_kJ_per_mol": -33.9}], "the_first_cluster's_B3LYP-D4_atoms_Å": "Mn 0.000 0.000 0.000; C -2.614 2.369 2.762; C -1.537 2.096 1.743; O -1.266 0.866 1.521; C -0.888 3.188 1.130; C 0.209 3.122 0.250; C 0.834 4.399 -0.249; O 0.743 2.035 -0.159; H -2.878 3.432 2.824; H -2.261 2.032 3.751; H -3.511 1.776 2.521; H -1.239 4.182 1.404; H 1.889 4.434 0.070; H 0.317 5.295 0.117; H 0.832 4.397 -1.351; O -0.814 -1.944 0.042; O 1.537 -0.650 -1.564; O -1.477 0.677 -1.640; H -0.319 -2.517 -0.561; H 1.973 -1.490 -1.268; H -2.165 -0.027 -1.663; H -0.999 0.623 -2.502; H 2.232 0.049 -1.584; O 1.685 -0.278 1.485; H 1.546 0.307 2.282; H 1.813 -1.201 1.811; O 2.535 -3.002 -0.643; H 2.401 -3.032 0.334; H 3.481 -3.165 -0.775; O 4.189 0.711 0.962; H 4.823 -0.016 0.869; H 3.309 0.276 1.099; O -0.693 -3.141 2.294; H -0.789 -2.698 1.365; H -1.180 -3.977 2.254; O -3.123 -1.483 -1.130; H -3.266 -2.145 -1.823; H -2.268 -1.759 -0.667; O 0.040 0.034 5.415; H -0.602 -0.365 4.768; H 0.512 -0.719 5.801; O -1.710 -0.911 3.567; H -1.390 -1.765 3.194; H -1.611 -0.271 2.820; O 1.440 1.444 3.506; H 1.054 0.972 4.281; H 2.390 1.602 3.698; O 2.062 2.450 -3.920; H 2.580 2.209 -3.122; H 2.688 2.382 -4.656; O 1.962 -2.925 2.066; H 2.490 -3.294 2.789; H 1.013 -3.156 2.254; O 3.047 1.671 -1.434; H 2.221 1.953 -0.957; H 3.665 1.430 -0.712; O 0.216 0.334 -3.809; H 0.708 -0.208 -3.155; H 0.803 1.114 -3.933; O 4.196 1.902 3.490; H 4.744 1.374 4.091; H 4.305 1.476 2.607"}], "run_times": ["a search by a learned potential (OrbMol-v2, with a cheap continuum), with single points and forces by B3LYP-D4 in C-PCM water in PySCF, 2 runs (29 to 30 atoms): 632 to 694 s each on 16 vCPUs (AMD EPYC).", "relaxation of the likeliest forms by B3LYP-D4 in C-PCM water, in PySCF, 2 runs (26 to 30 atoms): 1,295 to 1,396 s each on 16 vCPUs (AMD EPYC).", "a search by a learned potential (OrbMol-v2, with a cheap continuum), with single points by B3LYP-D4 in C-PCM water in PySCF (3 atoms): 18 s on 8 vCPUs (AMD EPYC).", "relaxation of the likeliest forms by B3LYP-D4 in C-PCM water, in PySCF (3 atoms): 17 s on 4 vCPUs (AMD EPYC).", "vibrations by B3LYP-D4 in C-PCM water, in PySCF (3 atoms): 5 s on 4 vCPUs (AMD EPYC).", "def2-TZVPD single points in PySCF, in four functionals in SMD water, and in ωB97M-V also in C-PCM and a vacuum, 9 runs (3 to 27 atoms): 11 to 1,359 s each on 4 vCPUs (AMD EPYC).", "vibrations by B3LYP-D4 in C-PCM water, in PySCF, 4 runs (20 to 27 atoms): 496 to 1,211 s each on 16 vCPUs (AMD EPYC, Intel Xeon).", "a search of outer waters by a learned potential (OrbMol-v2, with a cheap continuum), 3 runs (59 to 63 atoms): 761 to 1,506 s each on 32 vCPUs (AMD EPYC, Intel Xeon).", "relaxation with outer waters by B3LYP-D4 in C-PCM water, in PySCF, 3 runs (59 to 63 atoms): 965 to 1,477 s each on 32 vCPUs (AMD EPYC).", "vibrations with outer waters by B3LYP-D4 in C-PCM water, in PySCF, 10 runs (62 to 63 atoms): 1,863 to 3,889 s each on 32 vCPUs (AMD EPYC, Intel Xeon).", "def2-TZVPD single points in PySCF, in three functionals in SMD water, 3 runs (59 to 63 atoms): 1,414 to 1,493 s each on 32 vCPUs (AMD EPYC, Intel Xeon).", "a search for forms with more bound waters by a learned potential (OrbMol-v2, with a cheap continuum), with single points by B3LYP-D4 in C-PCM water in PySCF (26 atoms): 138 s on 8 vCPUs (AMD EPYC)."]}